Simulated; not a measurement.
{"material": "amorphous SiO₂/largely crystalline HfO₂ with an oxide layer of 75% Ti and 25% Li", "family": "dipole layers between amorphous silica and largely crystalline hafnia", "design": {"dopant": "Li", "codopant": "Ti", "share": 75}, "added_cations_1e14_per_cm2": {"Li": 1.81, "Ti": 5.44}, "method": "Learned potentials made this structure. NEP89 quenched the two films, and PET-MAD relaxed them, and then, with every mass set to 25 u, melted the middle of the stack at 5000 K, held it at 3200 K for 4.5 ps, cooled it to 1400 K in 9 ps and then to 100 K, and relaxed it. r²SCAN at 500 eV (PAW, Γ point, dipole correction) then relaxed it for up to 12 steps, towards 0.12 eV/Å. Atoms tagged 0 stayed where the potentials put them, and those tagged 2 moved as one body. The undoped stacks' and crystalline oxides' values were calculated beforehand in the DFT code, with the same PAW files. A threshold shift is the vacuum step of a blank, which is the same stack with a layer of HfO₂, less this stack's.", "check_against_measurements": "This method missed its check: for six elements, differences between mean shifts were 0.32 V off, where 0.25 was allowed and predicting no change gives 0.44. That supports a large change's direction, and not its size. The other quantities are unchecked. No measured shift was compared for Li. Measured with Ti alone, in other stacks: about +0.25 V for 1 nm of its oxide (Maeng et al., Applied Physics Letters 96, 082905, 2010).", "limits": "There is no silicon channel, gate metal or fixed charge, and the layer was put at the interface by hand. The potentials have no explicit long-range electrostatics. PET-MAD's energies favour large dipoles more than r²SCAN's do, so it probably exaggerates differences between layers. The slab's free faces can set its gap. The melt's height is fixed by an assumed volume for each oxide, which the added thickness mostly repeats.", "note": "This is one small glass. Its step scatters from glass to glass by 0.6 to 1.2 V, depending on the layer, so only the mean of many is a prediction. A state's shares are as the DFT code divides it among the atoms, and another division would give other shares.", "zero_of_the_shifts": "The blank only adds HfO₂ to HfO₂, which should shift nothing, yet its vacuum step lies 0.26 ± 0.05 V from that of the stack with no layer, for an unknown cause. So the zero of these shifts is unsure by about that much, and those from the blank were mostly more negative than the measured ones.", "threshold_shift_of_all_cells_V": {"mean": -0.454, "standard_error": 0.077, "cells": 128, "mean_from_the_stack_with_no_layer": -0.189}, "r2SCAN": {"vacuum_step_hafnia_less_silica_eV": -1.194, "slab_gap_eV": 2.981, "highest_filled_state_shares": {"Si": 0.0, "O": 0.95, "Hf": 0.05, "Ti": 0.0, "Li": 0.0}, "lowest_empty_state_shares": {"Si": 0.02, "O": 0.18, "Hf": 0.01, "Ti": 0.79, "Li": 0.01}, "threshold_shift_V": -0.422, "largest_force_left_eV_per_angstrom": 0.108, "dopants": {"Li": {"effective_coordination_number": 3.94, "oxygen_bond_angstrom": 1.93, "share_of_its_oxygens_on_Si": 1.0, "share_of_its_oxygens_on_Hf": 0.0}, "Ti": {"effective_coordination_number": 4.61, "oxygen_bond_angstrom": 1.893, "share_of_its_oxygens_on_Si": 0.61, "share_of_its_oxygens_on_Hf": 0.35}}, "Si_O_Si_bridges": 38, "oxygens_on_one_Si": 20, "O_O_bonds": 0}, "structure_from_the_learned_potentials": {"cell_angstrom": [10.5, 10.5, 28.0], "elements": "Si O Si O O O O O O Si O O O O Si Si O Si O Si O O O O Si O Si Si O O Si O O Si Si Si O O O Si O Si O O O Si Si Si Si O O O O O O O O O O O Si Si O O Si O O Si O O O O Hf O O O O O O O O O O O Hf Hf Hf O Hf O O O O O Hf Hf O O Hf O Hf O O O Hf O O O O Hf Hf O O Hf O O O O Hf Hf O O Hf Hf O O Hf O O Hf O O O Hf Hf O O O Hf O Hf O Hf O Ti Ti Li Ti O O O O O O Ti Ti O O O O Li O O Ti O", "tags": "111010101100101011100001100001100000100110101101111001101110001000011100111121222112111212221112212122221211222122212111211211122111122112212222111111111111111111111", "positions_angstrom": [[7.071, 9.671, 14.989], [0.052, 0.431, 9.831], [3.262, 9.776, 11.227], [9.895, 1.526, 5.941], [4.262, 0.412, 10.658], [2.95, 8.216, 5.218], [1.841, 10.339, 11.723], [3.954, 6.67, 8.643], [6.368, 1.732, 11.439], [7.708, 1.748, 10.517], [7.539, 0.433, 5.172], [5.524, 9.154, 5.144], [1.257, 7.578, 11.648], [8.316, 4.594, 7.584], [8.538, 8.764, 12.329], [4.426, 3.384, 8.466], [3.971, 2.249, 14.859], [7.24, 4.461, 8.778], [0.288, 6.089, 14.207], [0.412, 2.685, 6.484], [1.203, 8.597, 7.13], [1.874, 0.763, 8.108], [1.94, 2.366, 6.067], [7.222, 5.917, 9.526], [6.621, 7.145, 10.416], [10.326, 4.081, 5.919], [7.068, 9.426, 5.614], [8.041, 10.284, 8.213], [0.317, 2.795, 8.112], [5.757, 8.203, 9.54], [10.351, 2.967, 14.392], [9.375, 7.399, 7.164], [2.1, 6.208, 6.713], [9.219, 7.242, 5.546], [4.06, 9.236, 5.873], [2.875, 1.327, 6.918], [2.531, 0.908, 16.85], [3.12, 4.274, 8.138], [8.546, 5.795, 5.221], [4.792, 1.851, 11.114], [7.537, 9.384, 13.45], [1.636, 7.568, 5.94], [7.765, 8.115, 11.059], [5.764, 4.244, 8.113], [7.629, 3.141, 9.657], [4.123, 3.269, 13.623], [8.265, 1.59, 6.049], [4.29, 8.218, 8.88], [0.618, 6.744, 10.408], [4.531, 2.98, 10.003], [7.709, 0.246, 9.755], [0.289, 7.352, 5.014], [3.415, 0.221, 5.874], [10.16, 5.637, 11.086], [3.16, 8.813, 9.897], [9.588, 9.929, 7.878], [5.719, 6.51, 11.61], [8.619, 5.78, 16.85], [9.027, 1.838, 11.465], [7.849, 1.303, 7.628], [10.303, 8.498, 7.927], [2.657, 5.803, 8.187], [1.564, 5.929, 9.382], [7.112, 9.356, 7.246], [8.732, 4.411, 6.04], [4.313, 8.902, 7.424], [8.168, 8.371, 5.012], [0.907, 1.634, 9.124], [1.237, 2.347, 10.557], [10.468, 7.95, 9.463], [4.19, 2.051, 7.564], [7.878, 3.098, 5.548], [6.184, 1.124, 18.687], [5.576, 3.97, 13.528], [5.352, 7.009, 14.435], [5.422, 9.805, 14.949], [0.878, 4.177, 22.987], [6.4, 9.643, 18.169], [4.379, 4.177, 22.987], [0.879, 9.426, 22.987], [9.631, 1.768, 20.978], [6.924, 2.989, 18.288], [0.912, 3.643, 15.403], [7.879, 9.425, 22.986], [8.179, 3.798, 16.702], [6.775, 6.521, 15.826], [6.325, 7.882, 19.101], [4.38, 9.425, 22.987], [1.014, 0.176, 15.536], [6.13, 9.743, 21.167], [6.128, 1.77, 20.978], [9.63, 9.742, 21.166], [8.264, 0.633, 19.053], [4.387, 0.505, 19.404], [1.963, 5.307, 15.06], [2.628, 8.275, 22.558], [4.376, 6.985, 22.925], [8.218, 8.21, 19.068], [9.63, 3.026, 22.56], [10.186, 0.529, 17.083], [4.38, 5.61, 21.457], [7.881, 4.176, 22.988], [7.882, 6.984, 22.928], [4.381, 1.736, 22.934], [10.059, 1.775, 18.824], [2.629, 4.495, 21.169], [8.889, 2.982, 15.072], [2.515, 7.3, 14.267], [9.63, 4.49, 21.165], [6.13, 3.025, 22.561], [9.63, 8.275, 22.558], [1.415, 3.079, 18.77], [0.879, 6.984, 22.931], [4.381, 0.363, 21.462], [2.624, 7.021, 20.974], [4.278, 5.712, 19.386], [0.88, 1.735, 22.933], [6.25, 4.607, 16.461], [8.605, 9.607, 17.466], [2.796, 1.618, 18.765], [2.631, 1.773, 20.979], [3.903, 2.301, 12.362], [9.484, 6.626, 18.563], [2.629, 3.027, 22.562], [2.926, 9.842, 14.966], [0.752, 5.778, 19.254], [2.482, 4.821, 18.711], [6.131, 4.493, 21.169], [6.13, 7.018, 20.975], [5.774, 4.677, 18.442], [9.507, 3.452, 18.04], [1.084, 0.57, 19.373], [7.524, 5.712, 19.304], [7.881, 0.36, 21.46], [0.879, 5.612, 21.458], [4.067, 3.315, 18.587], [5.252, 1.257, 16.971], [7.879, 1.734, 22.929], [0.881, 0.363, 21.461], [10.029, 8.166, 17.476], [7.882, 5.61, 21.458], [9.633, 7.018, 20.976], [6.129, 8.276, 22.557], [2.63, 9.747, 21.17], [4.144, 0.711, 15.732], [6.369, 5.477, 12.978], [0.534, 3.924, 11.195], [9.265, 5.439, 12.801], [0.341, 9.065, 14.664], [7.82, 0.273, 15.874], [2.62, 5.472, 16.892], [3.993, 8.952, 12.452], [9.354, 7.468, 12.9], [9.733, 9.796, 11.983], [0.139, 0.953, 11.617], [0.733, 7.727, 13.514], [0.412, 1.439, 14.043], [7.566, 8.382, 15.937], [10.259, 3.82, 12.998], [5.769, 6.799, 17.592], [0.653, 9.242, 10.672], [7.78, 5.804, 14.198], [7.781, 4.848, 11.995], [4.022, 8.43, 14.148], [3.059, 4.458, 13.694]]}, "structure_after_r2SCAN": {"cell_angstrom": [10.5, 10.5, 28.0], "elements": "Si O Si O O O O O O Si O O O O Si Si O Si O Si O O O O Si O Si Si O O Si O O Si Si Si O O O Si O Si O O O Si Si Si Si O O O O O O O O O O O Si Si O O Si O O Si O O O O Hf O O O O O O O O O O O Hf Hf Hf O Hf O O O O O Hf Hf O O Hf O Hf O O O Hf O O O O Hf Hf O O Hf O O O O Hf Hf O O Hf Hf O O Hf O O Hf O O O Hf Hf O O O Hf O Hf O Hf O Ti Ti Li Ti O O O O O O Ti Ti O O O O Li O O Ti O", "tags": "111010101100101011100001100001100000100110101101111001101110001000011100111121222112111212221112212122221211222122212111211211122111122112212222111111111111111111111", "positions_angstrom": [[7.184, 9.59, 14.988], [0.073, 0.418, 9.828], [3.304, 9.763, 11.213], [9.895, 1.526, 5.941], [4.3, 0.39, 10.618], [2.95, 8.216, 5.218], [1.891, 10.329, 11.722], [3.954, 6.67, 8.643], [6.383, 1.73, 11.429], [7.722, 1.745, 10.514], [7.539, 0.433, 5.172], [5.524, 9.154, 5.144], [1.3, 7.56, 11.626], [8.316, 4.594, 7.584], [8.603, 8.736, 12.306], [4.426, 3.384, 8.466], [4.16, 2.222, 14.865], [7.24, 4.461, 8.777], [0.369, 6.05, 14.181], [0.412, 2.685, 6.484], [1.203, 8.597, 7.13], [1.874, 0.763, 8.108], [1.94, 2.366, 6.067], [7.217, 5.925, 9.501], [6.634, 7.145, 10.407], [10.326, 4.081, 5.919], [7.068, 9.426, 5.614], [8.041, 10.284, 8.213], [0.317, 2.795, 8.112], [5.774, 8.212, 9.534], [10.407, 2.919, 14.33], [9.375, 7.399, 7.164], [2.1, 6.208, 6.713], [9.219, 7.242, 5.546], [4.06, 9.236, 5.873], [2.875, 1.327, 6.918], [2.656, 0.823, 16.772], [3.12, 4.274, 8.138], [8.546, 5.795, 5.221], [4.81, 1.829, 11.095], [7.619, 9.367, 13.434], [1.636, 7.568, 5.94], [7.8, 8.088, 11.051], [5.764, 4.244, 8.113], [7.641, 3.143, 9.657], [4.213, 3.213, 13.599], [8.265, 1.59, 6.049], [4.304, 8.213, 8.875], [0.628, 6.737, 10.391], [4.527, 2.975, 10.005], [7.711, 0.243, 9.752], [0.289, 7.352, 5.014], [3.415, 0.221, 5.874], [10.17, 5.636, 11.06], [3.17, 8.804, 9.887], [9.588, 9.929, 7.878], [5.717, 6.519, 11.594], [8.762, 5.66, 16.801], [9.045, 1.813, 11.456], [7.849, 1.303, 7.628], [10.303, 8.498, 7.927], [2.657, 5.803, 8.187], [1.564, 5.919, 9.368], [7.112, 9.356, 7.246], [8.732, 4.411, 6.04], [4.313, 8.902, 7.424], [8.168, 8.371, 5.012], [0.909, 1.63, 9.122], [1.242, 2.336, 10.558], [10.479, 7.951, 9.46], [4.19, 2.051, 7.564], [7.878, 3.098, 5.548], [6.362, 0.969, 18.648], [5.65, 3.929, 13.419], [5.484, 6.93, 14.409], [5.534, 9.702, 14.947], [1.062, 4.003, 22.938], [6.572, 9.505, 18.113], [4.564, 4.004, 22.938], [1.063, 9.252, 22.938], [9.815, 1.594, 20.928], [7.079, 2.828, 18.247], [0.962, 3.604, 15.341], [8.063, 9.251, 22.937], [8.335, 3.674, 16.685], [6.911, 6.416, 15.818], [6.471, 7.782, 19.08], [4.565, 9.252, 22.938], [1.145, 0.15, 15.447], [6.314, 9.569, 21.118], [6.312, 1.596, 20.929], [9.815, 9.569, 21.117], [8.446, 0.471, 19.019], [4.56, 0.341, 19.367], [2.049, 5.253, 15.038], [2.813, 8.102, 22.509], [4.56, 6.812, 22.876], [8.37, 8.053, 19.02], [9.814, 2.852, 22.511], [10.347, 0.388, 17.023], [4.564, 5.437, 21.408], [8.066, 4.003, 22.939], [8.066, 6.81, 22.878], [4.565, 1.562, 22.885], [10.248, 1.621, 18.778], [2.813, 4.321, 21.12], [8.963, 2.84, 15.036], [2.619, 7.233, 14.236], [9.815, 4.316, 21.116], [6.314, 2.852, 22.512], [9.815, 8.101, 22.509], [1.589, 2.917, 18.726], [1.064, 6.81, 22.882], [4.565, 0.19, 21.412], [2.808, 6.848, 20.924], [4.448, 5.561, 19.344], [1.065, 1.561, 22.884], [6.407, 4.49, 16.446], [8.781, 9.456, 17.423], [2.981, 1.462, 18.707], [2.816, 1.599, 20.93], [3.926, 2.23, 12.365], [9.646, 6.471, 18.529], [2.814, 2.854, 22.513], [3.045, 9.777, 14.889], [0.923, 5.617, 19.209], [2.65, 4.671, 18.67], [6.315, 4.319, 21.12], [6.315, 6.845, 20.926], [5.946, 4.526, 18.425], [9.674, 3.296, 17.996], [1.27, 0.41, 19.315], [7.723, 5.52, 19.261], [8.065, 0.187, 21.411], [1.063, 5.439, 21.408], [4.236, 3.169, 18.559], [5.339, 1.102, 16.973], [8.064, 1.56, 22.88], [1.065, 0.189, 21.412], [10.19, 8.003, 17.433], [8.066, 5.436, 21.409], [9.817, 6.844, 20.926], [6.314, 8.102, 22.508], [2.815, 9.573, 21.121], [4.274, 0.633, 15.678], [6.395, 5.488, 12.951], [0.482, 3.914, 11.135], [9.28, 5.43, 12.783], [0.448, 9.034, 14.629], [7.925, 0.179, 15.897], [2.758, 5.332, 16.854], [4.062, 8.927, 12.42], [9.407, 7.444, 12.904], [9.786, 9.772, 11.951], [0.172, 0.946, 11.619], [0.82, 7.674, 13.496], [0.502, 1.411, 13.942], [7.715, 8.274, 15.875], [10.255, 3.797, 12.961], [5.938, 6.687, 17.584], [0.709, 9.232, 10.659], [7.873, 5.696, 14.172], [7.796, 4.918, 11.916], [4.122, 8.361, 14.105], [3.137, 4.391, 13.695]]}, "run_times": ["melt and quench of 2 cells with the learned potential PET-MAD, 64 runs (165 atoms): 2,270 to 5,485 s each on 4 vCPUs (AMD EPYC, Intel Xeon).", "r²SCAN relaxation, 128 runs (165 atoms): 124 to 843 s each on 16 vCPUs (AMD EPYC, Intel Xeon).", "HSE06 single point, 4 runs (165 atoms): 485 to 1,230 s each on 16 vCPUs (AMD EPYC, Intel Xeon)."]}